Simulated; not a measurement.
{"formula": "Li2CrUS4", "space_group": "P2/m", "property": "band gap", "method": {"name": "HSE06, without phonons or spin–orbit coupling", "program": "dft", "known_error": "We have no test on such magnets, and in our tests on four magnetic dioxides of actinides HSE06 missed the measured gap by 0.3 eV on average."}, "notes": ["HSE06 can open a false gap in a magnetic chalcogenide, pnictide or intermetallic compound of V, Cr, Fe, Co or Ni that is really a metal, or make a real gap far too wide: in one of our tests three times the measured one.", "HSE06 with spin–orbit coupling isn't set up here for magnets.", "Spin–orbit coupling, which is left out, splits a partly filled f shell, and may change this gap markedly.", "Coordinates of k are in the reciprocal axes of the conventional cell.", "The remaining notes are on the crystal's structure and ground state.", "A partly filled 5f shell has several states in r²SCAN, and a calculation can end in one that is up to 0.1 eV per atom above the lowest, with another gap and another ranking of the magnetic orders.", "The ground state's moments on uranium are the spins alone, without the orbital moments that spin–orbit coupling brings. The real moments on uranium, and their order, may be quite different, or they may vanish.", "r²SCAN puts the filled 5f levels of uranium too high and the empty ones too low, which can close a gap, and then makes its magnetic order unreliable.", "Without a U, r²SCAN can turn an insulating sulfide or selenide with moments into a metal, as r²SCAN did GaV₄S₈ in our tests, though most such metals had no gap in HSE06 either.", "r²SCAN can give a metal moments that are too large, or that the real one lacks, and can choose the wrong order."], "caution": "The crystal's structure or ground state is in some doubt; see the notes after the results.", "structure": {"cell": {"a": 6.444, "b": 3.774, "c": 6.565, "beta": 109.92}, "sites": [["Li", "1a", 0, 0, 0], ["Li", "1e", 0.5, 0.5, 0], ["Cr", "1f", 0, 0.5, 0.5], ["U", "1g", 0.5, 0, 0.5], ["S", "2m", 0.2216, 0, 0.7279], ["S", "2n", 0.249, 0.5, 0.2383]], "relaxed_in": "r²SCAN", "starting_structure": "a calculated one from the Alexandria database"}, "values": {"band_gap_eV": 1.06, "gap_type": "direct", "valence_top_at": "Γ", "conduction_bottom_at": "Γ", "least_direct_gap_eV": 1.06, "band_gap_with_spin_orbit_eV": null}, "ground_state": {"method": "r²SCAN", "program": "dft", "energy_above_hull_meV_per_atom": 62, "band_gap_eV": 0.0, "band_gap_with_spin_orbit_eV": 0.0, "magnetic_order": "ferromagnetic", "kind_of_order_is_decided_in_this_method": false}, "notes_on_the_results": {"notes": ["Both edges belong to the majority spin.", "The valence bands are as high at the zone-boundary point k = (0.5, 0.5, −0.5), to within 0.01 eV.", "The structure was relaxed as a metal's, since r²SCAN leaves it no gap.", "The remaining notes are on the crystal's structure and ground state.", "The magnetic order is undecided, since the lowest states are too close to rank with confidence.", "Spin–orbit coupling takes the ground state's density of states at the Fermi level from 0.24 to 0.09 per eV per atom."]}, "run_times": {"this_property": ["HSE06 single point with band energies, 2 runs (8 atoms, 96 k-points, bands at 12 k-points, spin-polarised): 13 to 23 min each on 16 vCPUs (Intel Xeon).", "PBEsol+U single point, 2 runs (8 atoms, 16 k-points, spin-polarised): 7 to 11 s each on 4 vCPUs (Intel Xeon).", "PBEsol+U search for the lowest filling of the orbitals (8 atoms, 16 k-points, spin-polarised, light settings): 1.7 min on 4 vCPUs (Intel Xeon).", "Together these used 9.7 vCPU-hours."]}}